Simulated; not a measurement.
{"material": "amorphous SiO₂/largely crystalline HfO₂ with an oxide layer of 50% Cs and 50% Te", "family": "dipole layers between amorphous silica and largely crystalline hafnia", "design": {"dopant": "Te", "codopant": "Cs", "share": 50}, "added_cations_1e14_per_cm2": {"Cs": 3.63, "Te": 3.63}, "method": "Learned potentials made this structure. NEP89 quenched the two films, and PET-MAD relaxed them, and then, with every mass set to 25 u, melted the middle of the stack at 5000 K, held it at 3200 K for 4.5 ps, cooled it to 1400 K in 9 ps and then to 100 K, and relaxed it. r²SCAN at 500 eV (PAW, Γ point, dipole correction) then relaxed it for up to 12 steps, towards 0.12 eV/Å. Atoms tagged 0 stayed where the potentials put them, and those tagged 2 moved as one body. The undoped stacks' and crystalline oxides' values were calculated beforehand in the DFT code, with the same PAW files. A threshold shift is the vacuum step of a blank, which is the same stack with a layer of HfO₂, less this stack's.", "check_against_measurements": "This method missed its check: for six elements, differences between mean shifts were 0.32 V off, where 0.25 was allowed and predicting no change gives 0.44. That supports a large change's direction, and not its size. The other quantities are unchecked. No measured shift was compared for Cs. No measured shift was compared for Te.", "limits": "There is no silicon channel, gate metal or fixed charge, and the layer was put at the interface by hand. The potentials have no explicit long-range electrostatics. PET-MAD's energies favour large dipoles more than r²SCAN's do, so it probably exaggerates differences between layers. The slab's free faces can set its gap. The melt's height is fixed by an assumed volume for each oxide, which the added thickness mostly repeats.", "note": "This is one small glass. Its step scatters from glass to glass by 0.6 to 1.2 V, depending on the layer, so only the mean of many is a prediction. A state's shares are as the DFT code divides it among the atoms, and another division would give other shares.", "zero_of_the_shifts": "The blank only adds HfO₂ to HfO₂, which should shift nothing, yet its vacuum step lies 0.26 ± 0.05 V from that of the stack with no layer, for an unknown cause. So the zero of these shifts is unsure by about that much, and those from the blank were mostly more negative than the measured ones.", "threshold_shift_of_all_cells_V": {"mean": -1.445, "standard_error": 0.093, "cells": 127, "mean_from_the_stack_with_no_layer": -1.183}, "r2SCAN": {"vacuum_step_hafnia_less_silica_eV": -1.46, "slab_gap_eV": 2.945, "highest_filled_state_shares": {"Si": 0.04, "O": 0.93, "Hf": 0.0, "Te": 0.0, "Cs": 0.02}, "lowest_empty_state_shares": {"Si": 0.0, "O": 0.41, "Hf": 0.08, "Te": 0.47, "Cs": 0.03}, "threshold_shift_V": -0.049, "largest_force_left_eV_per_angstrom": 0.094, "dopants": {"Cs": {"effective_coordination_number": 5.52, "oxygen_bond_angstrom": 3.082, "share_of_its_oxygens_on_Si": 0.56, "share_of_its_oxygens_on_Hf": 0.31}, "Te": {"effective_coordination_number": 3.2, "oxygen_bond_angstrom": 1.916, "share_of_its_oxygens_on_Si": 0.14, "share_of_its_oxygens_on_Hf": 0.71}}, "Si_O_Si_bridges": 46, "oxygens_on_one_Si": 4, "O_O_bonds": 0}, "structure_from_the_learned_potentials": {"cell_angstrom": [10.5, 10.5, 30.0], "elements": "Si O O O O O O Si O Si O O Si O Si Si O O O O O O O Si O Si Si Si O Si O O Si O Si O O O Si Si O O O O O O Si Si O O O O O O Si Si O O O O O Si Si O O O O Si O Si O Si O Hf Hf O Hf Hf Hf O O Hf Hf O O Hf Hf O Hf O O O O O O O Hf O Hf Hf O O O Hf O O O O O O Hf O O Hf O O O Hf O O O Hf O O O Hf O Hf O O O O O O O Hf Hf O Hf Hf O O O O Te Te Te O Cs O O O Te O Cs Cs O O O Cs O O", "tags": "000101010101000101100110101010011100000101101001111000110010110010111110122221212221221211212122211112212211221111111222222112211121212112212111111111111111111111", "positions_angstrom": [[4.192, 7.309, 6.152], [10.113, 2.678, 6.827], [5.676, 0.878, 5.03], [4.176, 4.725, 12.18], [7.445, 2.252, 6.535], [3.653, 7.443, 11.7], [2.158, 2.069, 6.306], [4.742, 8.788, 11.594], [2.629, 6.923, 5.924], [1.244, 2.426, 12.276], [1.363, 6.406, 8.252], [2.332, 5.453, 10.526], [7.486, 5.762, 8.486], [6.693, 7.176, 8.373], [5.198, 10.013, 5.848], [8.013, 0.404, 9.647], [8.448, 8.192, 6.285], [7.662, 5.258, 10.016], [8.915, 7.27, 11.322], [10.499, 6.681, 5.884], [5.989, 3.708, 5.162], [4.004, 2.41, 10.206], [0.875, 7.661, 10.57], [3.377, 1.341, 7.102], [10.338, 9.228, 12.543], [1.363, 6.176, 6.624], [9.504, 0.183, 12.499], [5.959, 2.256, 5.912], [4.198, 9.637, 17.534], [1.162, 3.162, 6.988], [6.44, 9.789, 6.87], [8.927, 4.926, 12.412], [1.092, 6.217, 9.822], [8.929, 0.273, 10.962], [8.837, 1.728, 7.132], [5.156, 6.067, 5.792], [8.263, 9.516, 8.688], [6.666, 4.734, 7.532], [5.213, 7.354, 8.99], [10.346, 5.09, 13.267], [4.788, 8.552, 5.245], [5.341, 2.202, 12.25], [4.776, 5.999, 9.813], [4.737, 2.256, 7.012], [6.454, 0.874, 10.098], [1.644, 3.34, 8.543], [6.424, 5.077, 5.938], [5.046, 1.264, 10.888], [8.415, 0.364, 13.6], [2.521, 1.799, 18.965], [0.786, 3.938, 12.638], [8.926, 6.031, 7.802], [8.643, 1.626, 8.74], [3.774, 10.405, 6.518], [4.181, 3.214, 12.84], [8.898, 5.681, 10.958], [4.245, 7.67, 7.749], [7.83, 5.786, 5.437], [5.345, 8.519, 10.084], [1.404, 4.589, 6.301], [0.376, 6.622, 12.953], [10.378, 7.786, 11.855], [8.938, 6.659, 6.292], [8.978, 0.225, 6.52], [0.207, 1.318, 12.8], [2.813, 1.052, 8.599], [10.274, 5.327, 10.169], [2.482, 2.312, 9.545], [1.399, 2.13, 10.707], [3.77, 5.922, 11.101], [5.502, 8.724, 12.947], [8.029, 9.513, 7.078], [9.965, 4.678, 19.112], [9.644, 1.587, 24.544], [4.396, 9.42, 23.443], [0.898, 7.982, 24.967], [6.145, 1.585, 24.544], [0.904, 3.244, 19.484], [9.644, 6.836, 24.543], [4.341, 9.663, 21.287], [2.646, 8.304, 23.15], [7.894, 9.423, 23.446], [2.646, 6.833, 24.54], [4.342, 1.715, 20.95], [0.892, 5.541, 24.909], [0.895, 4.17, 23.441], [9.454, 5.651, 20.856], [7.89, 5.543, 24.916], [2.62, 0.67, 20.941], [0.834, 9.687, 21.219], [7.896, 2.736, 24.97], [7.659, 8.206, 17.45], [6.146, 3.056, 23.155], [4.516, 3.354, 14.458], [7.896, 7.985, 24.971], [4.394, 7.982, 24.969], [7.894, 4.173, 23.444], [7.356, 6.368, 19.109], [8.051, 8.363, 19.753], [6.071, 0.419, 20.792], [1.202, 9.44, 17.473], [2.645, 3.053, 23.149], [4.393, 2.732, 24.969], [2.658, 0.25, 17.569], [7.89, 0.294, 24.919], [9.633, 0.334, 22.959], [2.757, 2.416, 12.892], [4.658, 6.872, 20.633], [0.898, 2.732, 24.968], [2.641, 0.329, 22.958], [2.865, 5.723, 20.834], [7.945, 9.71, 21.344], [2.722, 1.43, 15.866], [4.392, 3.121, 19.39], [2.647, 9.822, 19.472], [7.829, 6.987, 21.269], [9.77, 1.977, 19.191], [0.896, 9.42, 23.442], [9.644, 8.308, 23.155], [6.14, 0.333, 22.959], [0.892, 0.291, 24.911], [4.395, 4.171, 23.442], [2.642, 5.579, 22.957], [4.246, 3.273, 17.241], [7.852, 2.095, 17.119], [6.145, 6.834, 24.543], [6.139, 5.582, 22.957], [4.279, 8.493, 19.366], [0.929, 1.832, 21.058], [2.342, 7.32, 19.716], [4.396, 0.291, 24.914], [7.819, 1.575, 20.687], [6.146, 8.307, 23.155], [6.177, 9.276, 19.545], [9.633, 5.583, 22.958], [6.247, 5.585, 20.811], [9.647, 0.624, 20.808], [9.645, 3.058, 23.155], [2.645, 1.584, 24.541], [0.85, 8.666, 19.325], [4.395, 5.54, 24.913], [5.834, 4.418, 19.189], [0.921, 3.531, 17.291], [9.936, 7.31, 19.803], [7.774, 2.661, 18.872], [10.214, 5.016, 16.963], [3.044, 3.289, 15.842], [4.254, 10.402, 11.312], [2.82, 7.571, 14.884], [4.939, 7.142, 17.844], [5.958, 1.694, 19.075], [9.52, 9.769, 19.284], [6.654, 6.618, 17.355], [10.189, 4.824, 14.832], [9.382, 10.363, 16.21], [7.597, 3.071, 14.311], [0.879, 6.41, 17.022], [0.879, 4.698, 21.241], [7.919, 4.388, 21.297], [5.82, 10.461, 14.994], [4.431, 4.389, 21.316], [2.694, 4.363, 19.4]]}, "structure_after_r2SCAN": {"cell_angstrom": [10.5, 10.5, 30.0], "elements": "Si O O O O O O Si O Si O O Si O Si Si O O O O O O O Si O Si Si Si O Si O O Si O Si O O O Si Si O O O O O O Si Si O O O O O O Si Si O O O O O Si Si O O O O Si O Si O Si O Hf Hf O Hf Hf Hf O O Hf Hf O O Hf Hf O Hf O O O O O O O Hf O Hf Hf O O O Hf O O O O O O Hf O O Hf O O O Hf O O O Hf O O O Hf O Hf O O O O O O O Hf Hf O Hf Hf O O O O Te Te Te O Cs O O O Te O Cs Cs O O O Cs O O", "tags": "000101010101000101100110101010011100000101101001111000110010110010111110122221212221221211212122211112212211221111111222222112211121212112212111111111111111111111", "positions_angstrom": [[4.192, 7.309, 6.152], [10.113, 2.678, 6.827], [5.676, 0.878, 5.03], [4.211, 4.756, 12.138], [7.445, 2.252, 6.535], [3.677, 7.473, 11.691], [2.158, 2.069, 6.306], [4.768, 8.814, 11.581], [2.629, 6.923, 5.924], [1.302, 2.463, 12.271], [1.363, 6.406, 8.252], [2.328, 5.494, 10.54], [7.486, 5.762, 8.486], [6.693, 7.176, 8.373], [5.198, 10.013, 5.848], [8.034, 0.4, 9.64], [8.448, 8.192, 6.285], [7.666, 5.272, 10.022], [8.924, 7.3, 11.316], [10.499, 6.681, 5.884], [5.989, 3.708, 5.162], [4.038, 2.419, 10.173], [0.874, 7.705, 10.531], [3.377, 1.341, 7.102], [10.362, 9.26, 12.523], [1.363, 6.176, 6.624], [9.562, 0.235, 12.446], [5.959, 2.256, 5.912], [4.273, 9.707, 17.35], [1.162, 3.162, 6.988], [6.44, 9.789, 6.87], [8.95, 4.956, 12.414], [1.091, 6.244, 9.819], [9.006, 0.293, 10.914], [8.837, 1.728, 7.132], [5.156, 6.067, 5.792], [8.263, 9.516, 8.688], [6.666, 4.734, 7.532], [5.213, 7.354, 8.99], [10.388, 5.13, 13.233], [4.788, 8.552, 5.245], [5.4, 2.231, 12.2], [4.77, 6.006, 9.8], [4.737, 2.256, 7.012], [6.486, 0.86, 10.098], [1.644, 3.34, 8.543], [6.424, 5.077, 5.938], [5.079, 1.276, 10.866], [8.45, 0.43, 13.522], [2.697, 1.966, 18.82], [0.822, 3.968, 12.615], [8.926, 6.031, 7.802], [8.643, 1.626, 8.74], [3.774, 10.405, 6.518], [4.256, 3.251, 12.789], [8.901, 5.706, 10.96], [4.245, 7.67, 7.749], [7.83, 5.786, 5.437], [5.351, 8.534, 10.069], [1.404, 4.589, 6.301], [0.404, 6.664, 12.917], [10.393, 7.82, 11.826], [8.938, 6.659, 6.292], [8.978, 0.225, 6.52], [0.282, 1.334, 12.786], [2.813, 1.052, 8.599], [10.274, 5.356, 10.166], [2.506, 2.322, 9.533], [1.45, 2.145, 10.709], [3.776, 5.955, 11.09], [5.545, 8.749, 12.927], [8.029, 9.513, 7.078], [10.121, 4.827, 18.978], [9.802, 1.767, 24.377], [4.554, 9.6, 23.276], [1.055, 8.161, 24.801], [6.303, 1.765, 24.378], [1.08, 3.413, 19.346], [9.802, 7.016, 24.376], [4.488, 9.836, 21.121], [2.804, 8.484, 22.984], [8.052, 9.603, 23.279], [2.803, 7.013, 24.373], [4.51, 1.892, 20.812], [1.05, 5.721, 24.743], [1.053, 4.35, 23.275], [9.584, 5.807, 20.695], [8.048, 5.723, 24.75], [2.794, 0.849, 20.777], [0.982, 9.845, 21.053], [8.054, 2.915, 24.803], [7.685, 8.167, 17.331], [6.303, 3.236, 22.988], [4.636, 3.431, 14.386], [8.054, 8.164, 24.804], [4.552, 8.162, 24.802], [8.051, 4.353, 23.278], [7.578, 6.43, 19.014], [8.186, 8.501, 19.577], [6.208, 0.571, 20.61], [1.325, 9.605, 17.323], [2.803, 3.233, 22.982], [4.551, 2.912, 24.802], [2.779, 0.388, 17.425], [8.048, 0.474, 24.752], [9.791, 0.514, 22.792], [2.819, 2.474, 12.88], [4.813, 7.036, 20.493], [1.055, 2.912, 24.801], [2.798, 0.509, 22.791], [3.03, 5.888, 20.674], [8.092, 9.896, 21.171], [2.837, 1.602, 15.76], [4.56, 3.292, 19.218], [2.79, 9.981, 19.32], [7.968, 7.174, 21.13], [9.982, 2.112, 19.014], [1.053, 9.6, 23.275], [9.802, 8.488, 22.988], [6.298, 0.513, 22.792], [1.05, 0.471, 24.745], [4.553, 4.351, 23.275], [2.8, 5.759, 22.79], [4.378, 3.457, 17.088], [8.102, 1.367, 17.071], [6.303, 7.013, 24.377], [6.297, 5.762, 22.79], [4.416, 8.631, 19.206], [1.094, 1.996, 20.915], [2.492, 7.477, 19.564], [4.553, 0.47, 24.747], [7.976, 1.706, 20.356], [6.304, 8.486, 22.988], [6.309, 9.427, 19.384], [9.79, 5.763, 22.791], [6.4, 5.732, 20.656], [9.823, 0.757, 20.629], [9.802, 3.237, 22.988], [2.803, 1.764, 24.375], [0.99, 8.813, 19.169], [4.552, 5.72, 24.746], [5.944, 4.651, 18.957], [1.069, 3.769, 17.16], [10.087, 7.465, 19.675], [7.981, 2.5, 18.488], [10.26, 5.16, 16.884], [3.156, 3.444, 15.722], [4.274, 10.423, 11.299], [3.006, 7.64, 14.942], [5.05, 7.205, 17.758], [6.045, 1.82, 18.867], [9.664, 9.898, 19.121], [6.725, 6.548, 17.316], [10.261, 4.883, 14.799], [9.553, 9.544, 15.732], [7.745, 3.024, 14.392], [0.791, 6.65, 16.881], [1.038, 4.86, 21.087], [8.058, 4.536, 21.141], [5.991, 10.449, 15.045], [4.603, 4.549, 21.147], [2.857, 4.534, 19.246]]}, "run_times": ["melt and quench of 2 cells with the learned potential PET-MAD, 64 runs (162 atoms): 2,031 to 5,428 s each on 4 vCPUs (AMD EPYC, Intel Xeon).", "r²SCAN relaxation, 127 runs (162 atoms): 138 to 1,164 s each on 16 vCPUs (AMD EPYC, Intel Xeon).", "HSE06 single point, 4 runs (162 atoms): 661 to 1,314 s each on 16 vCPUs (AMD EPYC, Intel Xeon)."]}